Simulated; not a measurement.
{"formula": "CaMg14CoO16", "space_group": "Pmmm", "property": "electric field gradients and quadrupole couplings", "method": {"name": "r²SCAN+U (U = 2.3 eV on Co)", "program": "dft", "known_error": "In our tests on 74 crystals, none a known magnet or with a U, 83 quadrupole couplings lay typically 10% from the measured ones, but small ones can be far off, and in four salts with nearly degenerate d orbitals Fe's Mössbauer splittings were mostly 1.6 to 3 times too large."}, "notes": ["The gradients are for atoms at rest. Vzz is the tensor's principal value of largest size. A coupling is the size of eQVzz/h, for the isotope's tabulated quadrupole moment Q (Stone, IAEA, INDC(NDS)-0833, 2021). A site's number counts its element's sites in the structure's order.", "The gradients are those of the magnetic state, whose order, uneven filling of the orbitals or slight distortion can give a site a gradient or an asymmetry that the structure's symmetry forbids. Where it makes a site's atoms differ, the largest is given. An NQR line leaves out the hyperfine field of that order, which would split it.", "The remaining notes are on the crystal's structure and ground state.", "In our tests on oxides, the gap in r²SCAN with a U missed measured ones by 0.5 eV on average, and was about as often too wide as too narrow.", "r²SCAN+U can choose the wrong magnetic order, or give one to a crystal that really has none."], "caution": "Some of these results are doubtful; see the notes after them.", "structure": {"cell": {"a": 4.274, "b": 8.489, "c": 8.508}, "sites": [["Ca", "1a", 0, 0, 0], ["Mg", "1c", 0, 0, 0.5], ["Mg", "1g", 0, 0.5, 0.5], ["Mg", "2o", 0.5, 0.256, 0], ["Mg", "2p", 0.5, 0.251, 0.5], ["Mg", "2s", 0.5, 0, 0.2558], ["Mg", "2t", 0.5, 0.5, 0.2503], ["Mg", "4u", 0, 0.2537, 0.2537], ["Co", "1e", 0, 0.5, 0], ["O", "1b", 0.5, 0, 0], ["O", "1d", 0.5, 0, 0.5], ["O", "1f", 0.5, 0.5, 0], ["O", "1h", 0.5, 0.5, 0.5], ["O", "2m", 0, 0.2619, 0], ["O", "2n", 0, 0.252, 0.5], ["O", "2q", 0, 0, 0.2637], ["O", "2r", 0, 0.5, 0.2567], ["O", "4v", 0.5, 0.2503, 0.2495]], "relaxed_in": "r²SCAN+U (U = 2.3 eV on Co)", "starting_structure": "a calculated one from the Materials Project"}, "values": {"sites": {"Ca": {"Vzz_1e21_V_per_m2": -4.09, "asymmetry": 0.02, "isotope": "43Ca", "quadrupole_coupling_size_MHz": 4.04, "highest_NQR_line_MHz": 0.865}, "Mg1": {"Vzz_1e21_V_per_m2": -1.88, "asymmetry": 0.03, "isotope": "25Mg", "quadrupole_coupling_size_MHz": 9.03, "highest_NQR_line_MHz": 2.71}, "Mg2": {"Vzz_1e21_V_per_m2": 0.53, "asymmetry": 0.93, "isotope": "25Mg", "quadrupole_coupling_size_MHz": 2.57, "highest_NQR_line_MHz": 0.689}, "Mg3": {"Vzz_1e21_V_per_m2": 0.26, "asymmetry": 0.06, "isotope": "25Mg", "quadrupole_coupling_size_MHz": 1.24, "highest_NQR_line_MHz": 0.371}, "Mg4": {"Vzz_1e21_V_per_m2": -0.179, "asymmetry": 0.1, "isotope": "25Mg", "quadrupole_coupling_size_MHz": 0.859, "highest_NQR_line_MHz": 0.257}, "Mg5": {"Vzz_1e21_V_per_m2": 0.135, "asymmetry": 0.48, "isotope": "25Mg", "quadrupole_coupling_size_MHz": 0.647, "highest_NQR_line_MHz": 0.187}, "Mg6": {"Vzz_1e21_V_per_m2": 0.153, "asymmetry": 0.82, "isotope": "25Mg", "quadrupole_coupling_size_MHz": 0.735, "highest_NQR_line_MHz": 0.2}, "Mg7": {"Vzz_1e21_V_per_m2": -0.23, "asymmetry": 0.42, "isotope": "25Mg", "quadrupole_coupling_size_MHz": 1.09, "highest_NQR_line_MHz": 0.316}, "Co": {"Vzz_1e21_V_per_m2": 10.3, "asymmetry": 0.57, "Vzz_axis": "at 64° to its shortest bond (to O)", "isotope": "59Co", "quadrupole_coupling_size_MHz": 105, "highest_NQR_line_MHz": 21.8}, "O1": {"Vzz_1e21_V_per_m2": -5.99, "asymmetry": 0.0, "isotope": "17O", "quadrupole_coupling_size_MHz": 3.71, "highest_NQR_line_MHz": 1.11}, "O2": {"Vzz_1e21_V_per_m2": 0.72, "asymmetry": 0.14, "isotope": "17O", "quadrupole_coupling_size_MHz": 0.445, "highest_NQR_line_MHz": 0.133}, "O3": {"Vzz_1e21_V_per_m2": 3.13, "asymmetry": 0.29, "isotope": "17O", "quadrupole_coupling_size_MHz": 1.94, "highest_NQR_line_MHz": 0.572}, "O4": {"Vzz_1e21_V_per_m2": -0.23, "asymmetry": 0.6, "isotope": "17O", "quadrupole_coupling_size_MHz": 0.14, "highest_NQR_line_MHz": 0.039}, "O5": {"Vzz_1e21_V_per_m2": 0.68, "asymmetry": 0.31, "isotope": "17O", "quadrupole_coupling_size_MHz": 0.42, "highest_NQR_line_MHz": 0.124}, "O6": {"Vzz_1e21_V_per_m2": 0.59, "asymmetry": 0.55, "isotope": "17O", "quadrupole_coupling_size_MHz": 0.362, "highest_NQR_line_MHz": 0.103}, "O7": {"Vzz_1e21_V_per_m2": -2.66, "asymmetry": 0.13, "isotope": "17O", "quadrupole_coupling_size_MHz": 1.65, "highest_NQR_line_MHz": 0.493}, "O8": {"Vzz_1e21_V_per_m2": 1.04, "asymmetry": 0.46, "isotope": "17O", "quadrupole_coupling_size_MHz": 0.645, "highest_NQR_line_MHz": 0.186}, "O9": {"Vzz_1e21_V_per_m2": 0.105, "asymmetry": 0.96, "isotope": "17O", "quadrupole_coupling_size_MHz": 0.065, "highest_NQR_line_MHz": 0.017}}}, "ground_state": {"method": "r²SCAN+U", "program": "dft", "energy_above_hull_meV_per_atom": 37, "magnetic_order": "antiferromagnetic"}, "notes_on_the_results": {"notes": ["By Löwdin's projections, Co's d orbitals hold 7.29 electrons, and dxy + dx²−y² − (dxz + dyz)/2 − dz² is +0.36, with z along the axis of Vzz. These counts move charge from anions to cations, so they compare only between sites with like neighbours, and to about 0.03 electron. A positive imbalance makes Vzz more positive, but uneven p orbitals, which aren't counted, often outweigh it.", "Where the asymmetry is near 1, Vzz's sign and axis say little.", "The remaining notes are on the crystal's structure and ground state.", "The electrons with a U may settle in several states, and this is the lowest that a search found in this cell."]}, "run_times": {"this_property": ["r²SCAN+U single point with electric field gradients (64 atoms, 72 k-points, spin-polarised): 96 s on 16 vCPUs (AMD EPYC).", "r²SCAN+U single point (64 atoms, 72 k-points, spin-polarised): 2.3 min on 16 vCPUs (AMD EPYC).", "Together these used 63 vCPU-minutes."]}}